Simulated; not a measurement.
{"step": "CH3CN* → CH2CN* + H*", "covered_by": "Al*, 13 in the cell, or 14.3 a nm²", "face": "CoAl(110)", "about": "Part of a network of reactions for the thermal atomic layer deposition of CoAl on itself. The slab was cut from the crystal at rev-vdW-DF2's lattice (a = 2.839 Å), and is 6.2 Å thick, with its lowest 50% of atoms held and Al and Co outermost. It's the face that NiAl and RhAl have lowest in rev-vdW-DF2, and its surface energy is 5% above that of CoAl's own lowest, (210), at the middle of the film's range of chemical potentials. In rev-vdW-DF2's tests of this slab with Cl, CO and an adatom, a finer k-mesh than the energies' moved an energy of adsorption by up to 0.02 eV (0.8%), a wider cell (where the site was the same) by 0.006 eV (0.3%), and more held layers by 0.04 eV (1.9%), where the percentages are of those energies' mean size. The clean slab has no moment in rev-vdW-DF2, but r²SCAN+rVV10 has a magnetic state that is 41 meV an atom lower, which isn't used.", "method": "Plane-wave PAW DFT in our DFT code. rev-vdW-DF2 made the structures and vibrations, from starts that learned potentials proposed, and r²SCAN+rVV10, optB88-vdW and RPBE are single points on those structures. optB88-vdW is close kin to rev-vdW-DF2, so their agreement shows little. RPBE has no dispersion, so it binds large fragments too weakly, to the slab and to each other. A star marks what is adsorbed. Energies are electronic, with no zero-point energy unless they say so. PET-MAD ran with D3 dispersion. The slab is Al32Co32, with its lowest 32 atoms held, in a cell of 0.91 nm² by 25 Å, with a dipole correction. Its k-mesh is 2×2 shifted for structures and 3×3 shifted for energies, which are extrapolated from a Gaussian smearing of 0.2 eV. Each energy had a search for lower electronic states. rev-vdW-DF2's also tested for a magnet, and the other methods have spin only where it found one. In a bond or a structure the slab's atoms are marked (s) and the layer's (l), and z is from the slab's highest atom under the layer alone. Atoms count as bonded within 1.22 times the sum of their covalent radii plus 0.1 Å, and hollows of different stacking aren't told apart. Wavenumbers are with the slab held still, so by the reduced mass the stretch of a bond to one of its atoms is too low, by up to about half where that atom is much the lighter. The layer is held still too, so the stretch of a heavy atom's bond to one of its light atoms can be several times too low. The layer serves as the surface. Its atoms stay near their places in the lowest arrangement found in which all touch the slab, and none of the slab's moves by over about 1.8 Å. Each energy is taken against that layer alone. Whatever the equation names is added to the whole layer. Whether such a layer would form, or last at a process's temperature, isn't tested here. Each reactant and product is at its lowest found, in a cell of its own with the whole layer.", "the_layer_alone_in_rev-vdW-DF2": {"copies_by_their_bonds": {"Al to 2 Al and 2 Co": 8, "Al to 2 Al": 3, "no bond to the slab": 2}, "contacts_of_bonding_length_between_copies": {"Al–Al": 30}}, "search": "The learned potential PET-MAD began 18 scans and 40 guesses with the bonds half made, and refined the lowest. DFT tried 3 of its lowest paths, and a lower one may exist. Moves between sites are taken to be faster than the step.", "known_errors": ["Against 15 barriers of small molecules on Ru, Rh, Ir and NiAl, derived from measurements (three are those of functionals that match molecular beams, one of them RPBE), the mean absolute error was 0.41 eV (46% of the mean size) in rev-vdW-DF2, 0.50 (55%) in r²SCAN+rVV10, 0.35 (39%) in optB88-vdW and 0.16 (18%) in RPBE. On average rev-vdW-DF2 put the 7 from the gas 0.56 eV (77%) too low, the 5 splittings on the surface 0.29 eV (31%) too low and the 3 recombinations 0.28 eV (22%) too high. In rev-vdW-DF2, 29 differences between them of over 0.2 eV (0.87 on average) were 58% off, and 86% had the right sign. So rev-vdW-DF2 missed our pass mark (0.2 eV and 25%, with differences under 50% off and 85% right in sign). RPBE met it. Trends between faces are barely tested. No measured case had a halogen, a precursor or a large ligand, or was on Mo or a silicide.", "That check is of clean faces. Among spectators only two values were checked, water's binding among O on Ru and CO's barrier to burning among O on Rh (with 0.44 of a layer, against the measured 0.5), and the mean absolute error was 0.18 eV (20% of the mean size) in rev-vdW-DF2, 0.33 (37%) in r²SCAN+rVV10, 0.18 (21%) in optB88-vdW and 0.27 (30%) in RPBE. These are too few for a pass.", "A lower arrangement may exist. A fragment that is no step's reactant has seldom had such a start.", "Of 161 random states and tops on covered faces, a search twice as long from another seed found one lower by over 0.1 eV for 29 (18%), by 1.12 eV at most, and only a higher one for 25. It found one for 1 of the 2 that had none.", "In 14 random cases with no spin in the narrower cells, VASP's r²SCAN+rVV10 gave the saddles' heights over their two ends within 0.008 eV of this program's on average (1.0% of their mean size), and 0.04 eV at worst."], "outcome": "The top is a saddle that was converged on DFT's forces, with a negative curvature along its mode. DFT relaxations from its two sides gave the structures before and after it. Those could stop at 0.05 eV/Å, so either may be a shelf and no true minimum.", "top_above_the_reactants_eV": {"covered": {"rev-vdW-DF2": 0.97, "r²SCAN+rVV10": 1.11, "optB88-vdW": 0.96, "RPBE": 1.06, "range": "0.15 eV, 15% of their mean size (0.15 eV without RPBE)"}, "clean": {"rev-vdW-DF2": 1.41, "r²SCAN+rVV10": 1.51, "optB88-vdW": 1.49, "RPBE": 1.51}}, "top_above_the_free_molecule_eV": {"covered": {"rev-vdW-DF2": -0.42, "r²SCAN+rVV10": -0.39, "optB88-vdW": -0.48, "RPBE": 0.51, "range": "0.99 eV, 220% of their mean size (0.09 eV without RPBE)", "signs": "differ, but only by RPBE's"}, "clean": {"rev-vdW-DF2": -0.76, "r²SCAN+rVV10": -1.01, "optB88-vdW": -0.57, "RPBE": 0.34}}, "top_above_the_products_eV": {"covered": {"rev-vdW-DF2": 1.29, "r²SCAN+rVV10": 1.42, "optB88-vdW": 1.36, "RPBE": 1.83, "range": "0.54 eV, 37% of their mean size (0.13 eV without RPBE)"}, "clean": {"rev-vdW-DF2": 1.01, "r²SCAN+rVV10": 1.04, "optB88-vdW": 1.08, "RPBE": 1.04}}, "reaction_energy_eV": {"covered": {"rev-vdW-DF2": -0.32, "r²SCAN+rVV10": -0.31, "optB88-vdW": -0.41, "RPBE": -0.77, "range": "0.46 eV, 102% of their mean size (0.10 eV without RPBE)", "signs": "agree"}, "clean": {"rev-vdW-DF2": 0.4, "r²SCAN+rVV10": 0.47, "optB88-vdW": 0.41, "RPBE": 0.47}}, "rise_of_the_top_from_the_clean_face_eV": {"rev-vdW-DF2": 0.34, "r²SCAN+rVV10": 0.62, "optB88-vdW": 0.09, "RPBE": 0.17, "range": "0.53 eV, 174% of their mean size (0.53 eV without RPBE)", "signs": "agree"}, "rates": {"about": "By transition-state theory, at kT/h over the highest in free energy of the top and the two sides, with no tunnelling, diffusion or count of equivalent paths. Where two fragments meet, a constant is per site, and is to be multiplied by both coverages. The adsorbate's atoms vibrate harmonically on a rigid slab, with imaginary modes and those under 50 cm⁻¹ raised to that, which understates the entropy of what is loosely bound. They leave out the layer's own vibrations and the entropy of its arrangements.", "°C": [200, 300, 400], "forward": {"rev-vdW-DF2_zero_point_change_to_the_top_eV": -0.19, "rev-vdW-DF2_prefactor_over_the_top_at_300_°C_per_s": "2.1e+12", "log10_rate_constant_per_s": {"rev-vdW-DF2": [4.0, 5.5, 6.6], "r²SCAN+rVV10": [2.5, 4.2, 5.5], "optB88-vdW": [4.1, 5.6, 6.6], "RPBE": [3.0, 4.7, 5.9], "range": [1.6, 1.4, 1.1], "range_without_RPBE": [1.6, 1.4, 1.1]}}, "backward": {"rev-vdW-DF2_zero_point_change_to_the_top_eV": -0.06, "rev-vdW-DF2_prefactor_over_the_top_at_300_°C_per_s": "1.1e+12", "log10_rate_constant_per_s": {"rev-vdW-DF2": [-1.1, 1.2, 2.8], "r²SCAN+rVV10": [-2.4, 0.1, 1.9], "optB88-vdW": [-1.9, 0.6, 2.3], "RPBE": [-6.9, -3.6, -1.3], "range": [5.8, 4.8, 4.1], "range_without_RPBE": [1.3, 1.1, 0.9]}}, "from_the_gas": {"about": "Of an ideal gas that is trapped at every collision, and then either leaves or takes this step, on 15 sites a nm².", "collisions_per_site_and_s_at_10_Pa": [13000.0, 11000.0, 11000.0], "log10_chance_per_collision": {"rev-vdW-DF2": [0.0, -0.2, -0.5], "r²SCAN+rVV10": [-0.1, -0.3, -0.7], "optB88-vdW": [0.0, -0.1, -0.3], "RPBE": [-8.7, -8.0, -7.4], "range": [8.7, 7.9, 7.1], "range_without_RPBE": [0.1, 0.2, 0.4]}}}, "in_rev-vdW-DF2": {"apart": {"CH3CN*": "C to 1 Al; N to 2 Al", "CH2CN*": "C to 1 Al; N to 1 Al", "H*": "H to 1 Al"}, "along_the_path": {"before": {"eV_against_the_top_on_the_structures_mesh": -0.92, "parting_C1–H2_Å": 1.11, "bonded": "C to 2 Al; N to 3 Al"}, "top": {"eV_against_the_top_on_the_structures_mesh": 0.0, "parting_C1–H2_Å": 1.59, "bonded": "H to 1 Al; C to 2 Al; N to 3 Al"}, "after": {"eV_against_the_top_on_the_structures_mesh": -0.91, "parting_C1–H2_Å": 3.5, "bonded": "H to 1 Al; C to 1 Al; N to 2 Al"}}, "at_the_top": {"bonds_to_the_slab_Å": {"H2–Al(l)": [1.77], "C5–Al(l)": [2.04, 2.22], "N6–Al(l)": [1.9, 1.95, 2.12]}, "own_bonds_Å": {"C1–H3": 1.1, "C1–H4": 1.09, "C1–C5": 1.4, "C5–N6": 1.45}, "bader_charge_e": -2.9, "bader_charges_e": {"C1": -0.04, "H2": -0.44, "H3": 0.03, "H4": 0.04, "C5": -0.58, "N6": -1.9}, "work_function_eV": {"the_layer_alone": 4.09, "with_it": 3.95}, "wavenumbers_cm-1": "1055i 171 226 264 288 390 452 503 527 839 903 976 1059 1220 1336 1431 2988 3081", "structure_Å": "C1 0.00 0.00 4.72; H2 1.42 0.72 4.77; H3 0.24 -0.72 5.51; H4 -0.50 0.91 5.05; C5 -0.27 -0.46 3.42; N6 -0.10 -1.84 3.01; Al(l) 2.41 1.50 3.52; Al(l) -1.62 -0.84 1.94; Al(l) 0.13 1.18 1.98; Al(l) -1.13 -3.41 3.27; Al(l) 1.29 -2.80 2.02"}}, "run_times": ["a search for a fragment's layers with the learned potential PET-MAD (84 atoms): 1,540 s on 16 vCPUs (AMD EPYC).", "anneals by molecular dynamics, and relaxations with a learned potential, and not DFT (77 atoms): 107 s on one shared H100.", "relaxations with a learned potential, and not DFT (77 atoms): 1 s on one shared H100.", "rev-vdW-DF2 relaxation of a slab in our DFT code, 5 runs (77 atoms): 32 to 51 s each on 16 vCPUs (AMD EPYC).", "rev-vdW-DF2 single point on a slab in our DFT code, with a search for lower electronic states, 4 runs (77 to 83 atoms): 25 to 652 s each on 16 vCPUs (AMD EPYC, Intel Xeon).", "a search for a fragment's poses with the learned potential PET-MAD (83 atoms): 522 s on 16 vCPUs (Intel Xeon).", "a search for a step's saddles with the learned potential PET-MAD (83 atoms): 1,738 s on 16 vCPUs (Intel Xeon).", "rev-vdW-DF2 search for a saddle and its ends in our DFT code, with the learned potential PET-MAD choosing the steps (83 atoms): 546 s on 16 vCPUs (AMD EPYC).", "r²SCAN+rVV10 single point on a slab in our DFT code, with a search for lower electronic states, 2 runs (77 to 83 atoms): 115 to 134 s each on 16 vCPUs (AMD EPYC).", "optB88-vdW single point on a slab in our DFT code, with a search for lower electronic states, 2 runs (77 to 83 atoms): 29 to 55 s each on 16 vCPUs (AMD EPYC, Intel Xeon).", "RPBE single point on a slab in our DFT code, with a search for lower electronic states, 2 runs (77 to 83 atoms): 29 to 39 s each on 16 vCPUs (AMD EPYC, Intel Xeon).", "rev-vdW-DF2 force constants of an adsorbate by finite differences in our DFT code (83 atoms): 742 s on 16 vCPUs (Intel Xeon)."]}